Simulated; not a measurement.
{"formula": "CeMoO4Cl", "space_group": "Pc", "property": "relaxed structure and ground state", "method": {"name": "revPBE", "program": "dft", "in_general": "The crystal is relaxed with density functional theory in a plane-wave PAW code, using revPBE, a GGA functional, with spin. DFT starts from a learned potential's guess (PET-MAD or PET-OMat) where that lies near the starting structure, and from the starting structure too where the guess goes far. A few collinear magnetic orders are tried wherever a moment survives, and the relaxation keeps the starting symmetry unless such an order lowers it. All this is at 0 K, for perfectly ordered crystals, without zero-point energy, spin–orbit coupling, a Hubbard U or long-range dispersion forces."}, "notes": ["Ce's 4f electrons are in the valence. Functionals often place such levels poorly, and we haven't tested revPBE on them."], "structure": {"cell": {"a": 9.84, "b": 6.02, "c": 7.931, "beta": 90.06}, "sites": [["Ce", "2a", 0, 0.0542, 0], ["Ce", "2a", 0.4319, 0.4446, 0.2499], ["Mo", "2a", 0.5688, 0.0044, 0.033], ["Mo", "2a", 0.8629, 0.4927, 0.7824], ["O", "2a", 0.4836, 0.2676, 0.5321], ["O", "2a", 0.4888, 0.261, 0.9621], ["O", "2a", 0.5519, 0.0755, 0.2527], ["O", "2a", 0.6868, 0.5046, 0.2499], ["O", "2a", 0.7447, 0.0085, 0.5019], ["O", "2a", 0.8802, 0.4239, 0.0027], ["O", "2a", 0.9418, 0.2325, 0.2834], ["O", "2a", 0.9488, 0.2382, 0.7135], ["Cl", "2a", 0.2084, 0.479, 0.997], ["Cl", "2a", 0.2231, 0.0195, 0.2528]], "relaxed_in": "revPBE", "starting_structure": "a measured one from the Crystallography Open Database", "before_relaxation": {"space_group": "Pc", "cell": {"a": 9.551, "b": 5.793, "c": 7.95, "beta": 90.01}, "sites": [["Ce", "2a", 0, 0.0497, 0], ["Ce", "2a", 0.414, 0.4504, 0.2494], ["Mo", "2a", 0.5642, 0.002, 0.0349], ["Mo", "2a", 0.8492, 0.4941, 0.7833], ["O", "2a", 0.4694, 0.2714, 0.5238], ["O", "2a", 0.4751, 0.2634, 0.9682], ["O", "2a", 0.5465, 0.0702, 0.2514], ["O", "2a", 0.6711, 0.4984, 0.2404], ["O", "2a", 0.7446, 0.0269, 0.5009], ["O", "2a", 0.8568, 0.4391, 0.0015], ["O", "2a", 0.9351, 0.2304, 0.2746], ["O", "2a", 0.9403, 0.239, 0.7199], ["Cl", "2a", 0.1822, 0.4896, 0.9986], ["Cl", "2a", 0.2301, 0.0092, 0.2474]]}}, "values": {"volume_Å3_per_atom": 16.78, "density_g_per_cm3": 4.74, "formation_energy_eV_per_atom": -2.345, "band_gap_eV": 0.2, "least_direct_gap_eV": 0.2, "magnetic_order": "ferromagnetic", "net_spin_moment_μB_per_formula_unit": 1.0, "largest_atomic_spin_moment_μB": 0.9}, "measured": ["Measured at 297 K: a = 9.551 Å, b = 5.793 Å, c = 7.950 Å and β = 90.01° (Jiao et al., Dalton Transactions, 2023; COD 7714750). The relaxed volume is 6.8% larger. In the measured cell, the relaxed fractional coordinates put every atom within 0.18 Å of its measured place."], "notes_on_the_results": {"notes": ["Relaxed CeMoO₄Cl: space group Pc, 28 atoms in the primitive cell, 16.78 Å³ per atom, 4.74 g/cm³", "Neighbours: Ce1 and Ce2 have 6 O at 2.49 to 2.60 Å and 3 Cl at 2.98 to 3.28 Å. Mo1 and Mo2 have 5 O (4 at 1.75 to 1.84 and 1 at 2.28 Å) [distorted MoO₅ trigonal bipyramid]. O1, O2, O7 and O8 have 1 Mo at 1.82 to 1.84 Å and 2 Ce at 2.49 to 2.60 Å. O3 and O6 have 2 Mo (1 at 1.80 and 1 at 2.28 Å) (152° apart) and 1 Ce at 2.52 Å. O4 and O5 have 1 Mo at 1.75 Å and 1 Ce at 2.53 to 2.54 Å. Cl1 and Cl2 have 3 Ce at 2.98 to 3.28 Å. The shortest Ce–Mo distance is 3.43 Å and Mo–Mo 3.97 Å.", "DFT ends in this structure both from the starting structure and from a learned potential's guess.", "Formation energy: −2.345 eV per atom, from fcc Ce (space group Fm-3m), bcc Mo (space group Im-3m), O₂ molecules and Cl₂ molecules.", "Magnetism: undecided, since the lowest states are too close to rank with confidence. One has opposed spins and no net moment, and the results here are for another, which is ferromagnetic, with a net moment of 1.00 μB per formula unit (μ₀M = 0.099 T). The moments within atomic spheres, whose radii are about 0.4 of each atom's shortest bond and so grow with it, are Ce1 0.89, Ce2 0.90 μB.", "This is the lowest state found from 20 collinear starts. On the structure relaxed from parallel spins, rougher runs with fewer k-points give the states these energies in meV per Ce, by the share of pairs that are opposed: parallel, 0; half of Ce1–Ce1 at 4.02 Å, half of Ce2–Ce2 at 4.02 Å, none of Ce1–Ce2 at 5.24 Å and half at 6.38 Å, +0.2; none of Ce1–Ce1 at 4.02 Å, none of Ce2–Ce2 at 4.02 Å, all of Ce1–Ce2 at 5.24 Å and none at 6.38 Å, +0.3; all of Ce1–Ce1 at 4.02 Å, all of Ce2–Ce2 at 4.02 Å, none of Ce1–Ce2 at 5.24 Å and all at 6.38 Å, +1.2. With the full k-points, and relaxed only where that promised a gain, the best other state of short period lies 0.3 meV per Ce higher. An order that turns over less often, as with two layers up and two down, or unevenly, as with one spin in four, lies closer to parallel spins, at +0.2 meV per Ce in the rougher runs, but isn't counted as the best other state. In the rougher runs, an opposed order at +0.2 meV per Ce has a gap in revPBE that is 0.06 eV wider than parallel spins'. The list leaves out further states, from +0.4 up.", "Band gap (revPBE): 0.20 eV, direct, at a point near k = (0.5, 0.39, 0). Both edges belong to the majority spin. The valence bands are as high at the zone-boundary point k = (0.5, 0, 0), to within 0.01 eV. Here k is in the reciprocal axes of the conventional cell."]}, "run_times": {"this_calculation": ["The learned potential PET-MAD, first guess at the structure, which DFT may not use (28 atoms): 16 s on 4 vCPUs (AMD EPYC).", "revPBE single point, 6 runs (28 atoms, 24 k-points): from 16 s (light settings) to 3.3 min (spin-polarised) on 4 vCPUs (AMD EPYC), summing to 15 min.", "revPBE single point, 23 runs (spin-polarised): from 51 s (28 atoms, 24 k-points, light settings) to 17 min (56 atoms, 48 k-points) on 16 vCPUs, summing to 1.8 h.", "revPBE single point, 2 runs (112 atoms, spin-polarised): 39 min (12 k-points, light settings) and 62 min (24 k-points) on 32 vCPUs (AMD EPYC).", "revPBE relaxation, 2 runs (28 atoms, spin-polarised): 7.4 min (24 k-points, 7 steps) and 22 min (90 k-points, 25 steps) on 16 vCPUs (AMD EPYC).", "revPBE relaxation, with its SCF unconverged, 3 runs (24 k-points, spin-polarised): from 2.6 min (28 atoms, 1 step) to 3.3 h (112 atoms) on 16 vCPUs, summing to 5.1 h.", "revPBE relaxation, with its SCF unconverged (112 atoms, 24 k-points, spin-polarised): 70 min on 32 vCPUs (AMD EPYC).", "revPBE single point, with its SCF unconverged, 3 runs (spin-polarised): from 2.5 min (28 atoms, 24 k-points, light settings) to 57 min (112 atoms, 24 k-points) on 16 vCPUs (Intel Xeon), summing to 87 min.", "revPBE single point with band energies, 2 runs (28 atoms, 96 k-points, spin-polarised): 10 min (bands at 15 k-points) and 12 min (bands at 96 k-points) on 16 vCPUs (Intel Xeon).", "Together these used 239 vCPU-hours."]}}